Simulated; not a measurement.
{"formula": "LiAgV2O4F4", "space_group": "P2/c", "property": "Bader charges", "method": {"name": "r²SCAN, with Bader's analysis of the density", "program": "our DFT code", "known_error": "In our tests on over 100 crystals, our DFT code's and VASP's mean charges of an element differed by 0.01 e in the median, and by about 0.3 e at most, in perchlorates, where our DFT code's match a calculation with all the electrons."}, "notes": ["Sites are numbered by element in the order of the structure's list, and are given only where an element's atoms differ by 0.05 e or more.", "A Bader charge is not an oxidation state: in a salt it's usually smaller, and in an alloy it also counts how the atoms share the space.", "Our own script averages the atoms' charges, and gives any maximum of the density on a bond between two like atoms of a non-metal or metalloid to those atoms.", "The remaining notes are on the crystal's structure and ground state.", "r²SCAN puts Cu's and Ag's filled d levels too high, so such a compound's gap is typically 0.8 to 1.5 eV too narrow, and can close."], "values": {"mean_charges_e": {"Li": 0.93, "Ag": 0.89, "V": 2.36, "O": -0.91, "F": -0.73}, "charges_of_unlike_sites_e": {"O1": -1.0, "O2": -0.82}, "mean_basin_volumes_Å3": {"Li": 3.1, "Ag": 16.5, "V": 6.5, "O": 12.7, "F": 13.3}}, "structure": {"cell": {"a": 9.859, "b": 5.718, "c": 4.856, "beta": 91.04}, "sites": [["Li", "2e", 0, 0.162, 0.25], ["Ag", "2f", 0.5, 0.1863, 0.25], ["V", "4g", 0.2477, 0.3312, 0.7483], ["O", "4g", 0.3255, 0.4057, 0.4394], ["O", "4g", 0.3514, 0.1404, 0.8755], ["F", "4g", 0.1147, 0.1408, 0.5987], ["F", "4g", 0.1237, 0.3753, 0.0502]], "relaxed_in": "r²SCAN", "starting_structure": "a measured one from the Crystallography Open Database"}, "ground_state": {"method": "r²SCAN", "program": "our DFT code", "energy_above_hull_meV_per_atom": 0, "magnetic_order": "none"}, "run_times": {"this_property": ["Our DFT code, r²SCAN single point with Bader charges (24 atoms, 144 k-points): 13 s on 16 vCPUs (AMD EPYC)."]}}